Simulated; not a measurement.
{"formula": "ZrW4O12", "space_group": "I4/mmm", "property": "electric field gradients and quadrupole couplings", "method": {"name": "r²SCAN+U (U = 3 eV on W)", "program": "dft", "known_error": "In our tests on 74 crystals, none a known magnet or with a U, 83 quadrupole couplings lay typically 10% from the measured ones, but small ones can be far off, and in four salts with nearly degenerate d orbitals Fe's Mössbauer splittings were mostly 1.6 to 3 times too large."}, "notes": ["The gradients are for atoms at rest. Vzz is the tensor's principal value of largest size. A coupling is the size of eQVzz/h, for the isotope's tabulated quadrupole moment Q (Stone, IAEA, INDC(NDS)-0833, 2021). A site's number counts its element's sites in the structure's order.", "Spin–orbit coupling is left out, which can move the gradients at and beside W. In our tests it moved some heavy elements' by next to nothing, and Bi's in Bi₂Se₃ by over half.", "We haven't compared a gradient at W with measurement, so the known error doesn't cover it.", "The gradients are those of the magnetic state, whose order, uneven filling of the orbitals or slight distortion can give a site a gradient or an asymmetry that the structure's symmetry forbids. Where it makes a site's atoms differ, the largest is given. An NQR line leaves out the hyperfine field of that order, which would split it.", "The remaining notes are on the crystal's structure and ground state.", "The gap in r²SCAN+U may be too narrow, but a U on Mo or W can also open a gap in a crystal that is really a metal.", "The magnetic orders were compared without spin–orbit coupling, which is strong on W, and can change which is lowest.", "r²SCAN+U can choose the wrong magnetic order, or give one to a crystal that really has none.", "A U can give moments to a compound with one d electron that really has none, as it does the metal SrVO₃, and VO₂, whose ions really pair."], "caution": "The crystal's structure or ground state is in some doubt; see the notes after the results.", "values": {"sites": {"Zr": {"Vzz_1e21_V_per_m2": -1.95, "asymmetry": 0.0, "isotope": "91Zr", "quadrupole_coupling_size_MHz": 8.32, "highest_NQR_line_MHz": 2.5}, "W": {"Vzz_1e21_V_per_m2": -18.1, "asymmetry": 0.1}, "O1": {"Vzz_1e21_V_per_m2": 2.04, "asymmetry": 0.32, "Vzz_axis": "along c", "isotope": "17O", "quadrupole_coupling_size_MHz": 1.27, "highest_NQR_line_MHz": 0.372}, "O2": {"Vzz_1e21_V_per_m2": 4.92, "asymmetry": 0.75, "Vzz_axis": "at right angles to c", "isotope": "17O", "quadrupole_coupling_size_MHz": 3.04, "highest_NQR_line_MHz": 0.839}}}, "structure": {"cell": {"a": 7.705, "c": 7.277}, "sites": [["Zr", "2a", 0, 0, 0], ["W", "8f", 0.25, 0.25, 0.25], ["O", "8h", 0.3014, 0.3014, 0], ["O", "16n", 0, 0.2339, 0.1809]], "relaxed_in": "r²SCAN+U (U = 3 eV on W)", "starting_structure": "a calculated one from the Alexandria database"}, "ground_state": {"method": "r²SCAN+U", "program": "dft", "energy_above_hull_meV_per_atom": 111, "magnetic_order": "antiferromagnetic"}, "notes_on_the_results": {"notes": ["By Löwdin's projections, O1's p orbital along the axis of Vzz holds 1.60 electrons, and the two across it 1.65 each on average; O2's p orbital along the axis of Vzz holds 1.59 electrons, and the two across it 1.70 each on average. These counts move charge from anions to cations, so they compare only between sites with like neighbours, and to about 0.03 electron. In our tests an imbalance of under 0.2 electron followed the gradient poorly.", "The remaining notes are on the crystal's structure and ground state.", "The electrons with a U may settle in several states, and this is the lowest that a search found in this cell.", "The ground state's band edges weren't searched for again with spin–orbit coupling, so its gap with that may be too wide."]}, "run_times": {"this_property": ["r²SCAN+U single point with electric field gradients (34 atoms, 256 k-points, spin-polarised): 33 s on 16 vCPUs (AMD EPYC).", "r²SCAN+U single point (34 atoms, 256 k-points, spin-polarised): 53 s on 16 vCPUs (AMD EPYC).", "Together these used 23 vCPU-minutes."]}}